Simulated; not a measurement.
{"formula": "Au14InSn", "space_group": "P4/mmm", "property": "optical response and colour of a metal", "method": {"name": "r²SCAN", "program": "dft", "known_error": "In our tests on 21 metals, its reflectance near 633 nm missed the measured one by 4 percentage points in the median, but by 19 to 28 in copper, TiN and AuAl₂, and in an earlier test by 38 in VN."}, "notes": ["The spectrum is that of independent particles, without local fields or spin–orbit coupling. The free electrons' damping isn't calculated, but taken as 0.1 eV. The transitions between bands are smeared by 0.1 eV, and their lifetimes, which would smooth peaks and dips, are left out.", "A reflectance is a flat surface's at normal incidence, and the colour is that of its mirror reflection in daylight. They and ε are means over polarisations. The film is free-standing and has that mean ε, and the sunlight is AM1.5G. The sphere is far smaller than the wavelength, and a value for a range is a mean over photon energy.", "r²SCAN puts the filled d bands of Au too high, so any transitions from them begin too low, in a true metal by some tenths of an eV.", "The lowest plasmon is taken as the first energy at which ε₁ rises through zero with an ε₂ under 2, or under 5 if that zero is sharp."], "caution": "The crystal's structure or ground state is in some doubt; see the notes after the results.", "structure": {"cell": {"a": 5.967, "c": 8.131}, "sites": [["Au", "1a", 0, 0, 0], ["Au", "1c", 0.5, 0.5, 0], ["Au", "2e", 0, 0.5, 0.5], ["Au", "2f", 0, 0.5, 0], ["Au", "8r", 0.2487, 0.2487, 0.2464], ["In", "1b", 0, 0, 0.5], ["Sn", "1d", 0.5, 0.5, 0.5]], "relaxed_in": "r²SCAN", "starting_structure": "a calculated one from the Alexandria database"}, "values": {"unscreened_plasma_energy_of_free_electrons_eV": 7.05, "least_unscreened_plasma_energy_over_polarisations_eV": 6.75, "polarisation_of_plasmon_and_onset": "none, as they are those of the mean ε", "lowest_plasmon_eV": null, "interband_onset_eV": null, "reflectance_percent": {"450 nm": 54, "550 nm": 66, "633 nm": 75, "650 nm": 77}, "permittivity_at_633_nm": {"ε1": -12, "ε2": 8.5}, "interband_ε2": {"0.5 eV": 83, "0.75 eV": 35, "1 eV": 19, "1.25 eV": 11, "1.5 eV": 7.3, "2 eV": 8.0, "3 eV": 8.1, "5 eV": 5.1}, "plasmonic_quality_−ε1/ε2_at_633_nm": 1.5, "colour_CIELAB": {"L*": 85, "a*": 4, "b*": 11, "C*": 12}, "sunlight_absorbed_by_an_opaque_piece_percent": 22, "daylight_through_a_10_nm_film_percent": 40, "width_of_hyperbolic_range_eV": 0.0, "absorption_of_a_small_sphere_in_water_um2_per_um3": {"400 to 700 nm": 26, "700 to 1350 nm": 2.0}, "mean_interband_ε2_from_800_to_2500_nm": 25}, "ground_state": {"method": "r²SCAN", "program": "dft", "energy_above_hull_meV_per_atom": 32, "magnetic_order": "none"}, "notes_on_the_results": {"notes": ["The free electrons' plasma energy is 7.05 eV (7.2 across c and 6.7 along c). The mean ε₁ first rises through zero at 4.92 eV, but with an ε₂ of 5.1 that is too damped to count as a plasmon. The mean ε has no plasmon up to 23 eV.", "Up to 8 eV, the mean ε₂ of the transitions between bands has a local peak of 9.0 at 2.7 eV. It is already over 1 at 0.3 eV, the lowest energy that is looked at, so no onset is given.", "The absorption of a small sphere of it in water has no strong, clear peak between 0.5 and 5 eV, but rises to 70 μm² per μm³ by 5 eV. The sphere's plasmon needs ε₁ near −3.5 and a small ε₂.", "From 4.86 eV to 5.12 eV, ε₁ is negative for one polarisation and positive for another. But to count as hyperbolic it has to be larger in size than ε₂ in both, and no such range is 0.05 eV wide. Within that stretch it comes nearest at 4.96 eV, where ε is 0.13 + 5.2i across c and −0.15 + 5.0i along c.", "The remaining notes are on the crystal's structure and ground state.", "The crystal's relaxation moved far from the starting structure.", "The crystal's relaxation began in space group Amm2 with 16 atoms in the primitive cell, and ended within 0.03 Å of the higher symmetry of space group P4/mmm."]}, "run_times": {"this_property": ["r²SCAN single point with independent-particle optics (16 atoms, 200 k-points, 100-point k-mesh for the optics, 234 bands, k·p interpolation between the k-points): 4.3 min on 4 vCPUs (Intel Xeon)."]}}